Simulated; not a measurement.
{"property": "migration barrier of a dopant or an impurity", "host": "Si", "host_structure": "diamond-cubic", "guest": "V", "defect": "interstitial V", "charge": 2, "unpaired_electrons": 3, "choice_of_charge": "A rough first look in r²SCAN tried the charges +2, +1 and 0. This one was taken as the lowest of those over part of the gap. It needn't be the stable one at a given Fermi level.", "definition": "The highest point of the lowest path that was found on which the guest can travel without end in at least one direction, counted from the defect's lowest form (a form is a relaxed local minimum), at a fixed charge and spin. As for diffusion in equilibrium, the path needn't pass through that form, though a guest that starts there has to get out of it first. The guest may take a host atom's site while that atom stays beside it (within 3.3 Å for the lowest form, unless the path has a lower one, and about 4.7 Å on the way, or 0.3 Å more in the larger cell). It leaves out the energy to form the defect, and any trapping at others.", "method": "Plane-wave PAW DFT in our DFT code, on the host's r²SCAN lattice, with the supercell fixed and all atoms free. Forms were relaxed from many starts and joined by climbing-image elastic bands, in r²SCAN at 420 eV, in 64 sites with 2×2×2 k-points. The search then went on from its low forms and hops in 216 sites with one mean-value k-point. In all it took 48 relaxations and 20 bands in r²SCAN. r²SCAN's barrier is from single points on the deciding structures, at 520 eV with 2×2×2 k-points. HSE06's adds to each of those the change from r²SCAN to HSE06 in the 64-site cell, where both relaxed the forms and the bands. HSE06 had no search of its own. The number of unpaired electrons was held, and a path on which it changes could be lower. A charged cell has a uniform background, and no correction, which would nearly cancel in a barrier. There is no zero-point, thermal, spin–orbit or added dispersion term.", "known_errors": "Against measured barriers of interstitials, r²SCAN missed 13 in covalent semiconductors, mostly silicon, by 0.11 eV on average (at worst 0.75 too low); 5 of H, Li and He in TiO₂, SnO₂ and In₂O₃ by 0.42 eV on average (at worst 1.15 too low); and 10 loosely measured ones, most in nitrides, by 0.43 eV on average (at worst 1.15 too low). HSE06 did about as well. None was of a halogen or in HfO₂, ZrO₂ or Al₂O₃, and a measured barrier can include trapping or be along a harder direction. The search can miss a lower form or path. A second one, with other random starts and twice the effort, moved 3 of 97 barriers by over 0.1 eV. VASP, on the same structures, came within 0.02 eV of 18 r²SCAN barriers of closed-shell defects in hosts with a gap, on average, and 0.11 at worst.", "migration_barrier_eV": {"r2SCAN": 1.59, "HSE06": 1.55}, "r2SCAN_barrier_is_for_travel": "in all three dimensions", "directions": {"about": "These are r²SCAN's as relaxed, and those by extent count from form A. Directions and planes are in the conventional cell, and stand for their equivalents, which together may span more dimensions than one path does. All but the lowest had a lighter search, and so are upper bounds.", "r2SCAN_barriers_by_extent_of_travel_eV": {"in all three dimensions": 1.57}}, "path": {"about": "Structures and energies here are r²SCAN's as relaxed, before the final single points, and energies count from form A. A letter stands for all of a form's copies by symmetry, and a hop may be taken either way. Up to five of the lowest forms are listed, with those on the path. Other atoms than those named may lie well off their sites.", "forms": {"A": {"r2SCAN_energy_eV": 0.0, "is": "V between the sites. Nearest to the guest are 4 Si at 2.46 to 2.47 Å and 6 Si at 2.75 to 2.76 Å."}}, "hops": [{"hop": 1, "between": ["A", "A"], "largest_moves": "V by 2.4 Å", "r2SCAN_energies_along_it_eV": [0.0, 1.0, 1.57, 1.48, 0.37, 0.0], "is_the_highest": true, "its_moments_or_occupations_change_on_the_way": true}], "a_sequence_of_hops_that_repeats": [1], "at_the_highest_saddle": "Nearest to the guest are 6 Si at 2.40 to 2.44 Å."}, "other_spins_with_energies_over_this_lowest_form": [{"unpaired_electrons": 1, "lowest_form_eV": {"r2SCAN_in_the_smaller_cell": 0.49}, "top_of_its_path_eV": {"r2SCAN_in_the_smaller_cell": 1.91}}], "r2SCAN_as_relaxed_by_sites_in_the_supercell_eV": {"64": 1.62, "216": 1.57, "64, for the larger cell's form and saddle": 1.62}, "structures": {"about": "The cells are the host's r²SCAN ones. The atoms are those within 4.5 Å of the guest, in Å from it, as r²SCAN relaxed them. The saddle needn't lie beside the lowest form.", "space_group": "Fd-3m (227)", "conventional_cell_ang": [[5.444, 0.0, 0.0], [0.0, 5.444, 0.0], [0.0, 0.0, 5.444]], "supercell_ang": [[0.0, -16.332, 0.0], [-16.332, 0.0, 0.0], [0.0, 0.0, -16.332]], "lowest_form": ["V 0.00 0.00 0.00", "Si 1.42 1.42 1.42", "Si 1.42 -1.42 -1.42", "Si -1.42 -1.42 1.42", "Si -1.42 1.42 -1.42", "Si 0.00 2.75 0.00", "Si -2.75 0.00 0.00", "Si 0.00 0.00 -2.75", "Si 2.76 0.00 0.00", "Si 0.00 0.00 2.76", "Si 0.00 -2.76 0.00"], "highest_saddle": ["V 0.00 0.00 0.00", "Si -0.72 2.17 -0.72", "Si 0.72 -2.17 0.72", "Si -0.78 -0.70 2.21", "Si -2.21 0.70 0.78", "Si 0.78 0.70 -2.21", "Si 2.21 -0.70 -0.78", "Si -2.03 -2.03 -2.03", "Si 2.03 2.03 2.03", "Si -3.44 -0.69 -0.68", "Si -0.68 -3.44 -0.69", "Si -0.68 -0.69 -3.44", "Si 0.69 3.44 0.69", "Si 0.68 0.69 3.44", "Si 3.44 0.69 0.68"]}, "warnings_in_any_run_including_those_set_aside": {"cutoff_below_recommended": "The cutoff of 420 eV is below the recommended 500 eV.", "changed_orbitals": "An atom's p, d or f electrons moved to other orbitals or atoms between two SCF runs.", "neb_electronic_states": "The barrier may be based on energies from two different electronic states.", "neb_end_point": "The last end point is at least 1.391 eV higher than another geometry on the same side of the energy maximum, so the barrier from this end point is underestimated."}, "run_times": ["a first look at one charge, with several r²SCAN relaxations side by side, in our DFT code (65 atoms): 1,025 s on 16 vCPUs (AMD EPYC).", "a stretch of the search, which is many r²SCAN relaxations and elastic bands, in our DFT code, 4 runs (65 to 217 atoms): 3,260 to 6,793 s each on 16 vCPUs (AMD EPYC, Intel Xeon).", "r²SCAN single point, in our DFT code, 6 runs (65 atoms): 31 to 73 s each on 16 vCPUs (AMD EPYC, Intel Xeon).", "r²SCAN single point, at the higher cutoff and on the finer mesh, in our DFT code, 2 runs (217 atoms): 314 to 450 s each on 16 vCPUs (AMD EPYC).", "relaxations in r²SCAN and then in HSE06, in our DFT code (65 atoms): 228 s on 16 vCPUs (AMD EPYC).", "elastic bands in r²SCAN and then in HSE06, with their ends' relaxations, in our DFT code (65 atoms): 1,153 s on 16 vCPUs (AMD EPYC).", "elastic bands in r²SCAN and then in HSE06, with their ends' relaxations, in our DFT code (65 atoms): 923 s on 32 vCPUs (AMD EPYC).", "HSE06 single point, in our DFT code (65 atoms): 199 s on 16 vCPUs (AMD EPYC)."]}